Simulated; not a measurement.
{"formula": "Sc5Zr3", "space_group": "Pmm2", "property": "relaxed structure and formation energy", "method": {"name": "r²SCAN", "program": "dft", "known_error": "On alloys and other crystals with few anions or none in our tests, it missed measured formation enthalpies by 0.05 eV per atom and volumes by 1.5% on average. Its competing phases and elements may have used any of our builds. Put on one zero, their energies agreed within 0.13 meV per atom in nine of ten, but about one magnetic run in fifty ended in another state."}, "notes": ["A learned potential took the relaxation's first steps, and DFT finished it. No distortion of lower symmetry was looked for, except any that an order of spins or orbitals brings, so the crystal may be unstable against one.", "The hull is built from a list of measured and predicted phases of these elements, in the same method. Most of those were relaxed by a learned potential and then loosely by DFT, which in a few left the potential's cell as it was.", "In our tests the cohesive energies of 22 transition metals missed by 0.4 eV per atom on average, and a compound carries its elements' errors in proportion.", "The states at the Fermi level are averaged over about 0.1 eV.", "A label such as Sc1 counts that element's sites, in the structure's order.", "The formation energy is relative to hcp Sc (ferromagnetic in r²SCAN, unlike the real metal; the moments lower that metal by about 40 meV per Sc atom) and ω-Zr (lower in r²SCAN than its usual form).", "r²SCAN can give a metal moments that are too large, or that the real one lacks, and can choose the wrong order."], "structure": {"cell": {"a": 3.263, "b": 5.203, "c": 11.42}, "sites": [["Sc", "1a", 0, 0, 0], ["Sc", "1a", 0, 0, 0.4879], ["Sc", "1b", 0, 0.5, 0.6529], ["Sc", "1c", 0.5, 0, 0.743], ["Sc", "1d", 0.5, 0.5, 0.9096], ["Zr", "1b", 0, 0.5, 0.1617], ["Zr", "1c", 0.5, 0, 0.2401], ["Zr", "1d", 0.5, 0.5, 0.4044]], "relaxed_in": "r²SCAN", "before_relaxation": {"source": "a calculated one from the Alexandria database", "space_group": "Pmm2", "cell": {"a": 3.258, "b": 5.162, "c": 11.402}, "sites": [["Sc", "1a", 0, 0, 0], ["Sc", "1a", 0, 0, 0.4899], ["Sc", "1b", 0, 0.5, 0.6529], ["Sc", "1c", 0.5, 0, 0.7442], ["Sc", "1d", 0.5, 0.5, 0.9109], ["Zr", "1b", 0, 0.5, 0.1637], ["Zr", "1c", 0.5, 0, 0.2417], ["Zr", "1d", 0.5, 0.5, 0.4049]]}}, "values": {"formation_energy_eV_per_atom": 0.008, "energy_above_hull_meV_per_atom": 17, "cohesive_energy_eV_per_atom": 4.64, "band_gap_eV": 0.0, "states_at_fermi_level_per_eV_per_atom": 0.94, "unenhanced_sommerfeld_coefficient_mJ_per_K2_per_mol_of_atoms": 2.21, "density_g_per_cm3": 4.27, "volume_Å3_per_atom": 24.23, "magnetic_order": "antiferromagnetic", "kind_of_order_is_decided_in_this_method": true, "net_moment_μB_per_formula_unit": 0.0, "dimensions_of_bonding": 3, "is_polar": true, "nearest_neighbours_Å": {"Sc–Zr": 3.19, "Zr–Zr": 3.2, "Sc–Sc": 3.21}, "neighbours": {"Sc1": "4 Zr at 3.19 Å and 8 Sc (4 at 3.24, 2 at 3.26 and 2 at 3.36 Å) [anticuboctahedron]", "Sc2": "6 Sc (2 at 3.21, 2 at 3.26 and 2 at 3.34 Å) and 6 Zr (4 at 3.22 and 2 at 3.27 Å) [anticuboctahedron]", "Sc3 and Sc5": "10 Sc at 3.21 to 3.36 Å and 2 Zr at 3.27 to 3.31 Å [anticuboctahedron]", "Sc4": "12 Sc at 3.22 to 3.36 Å [anticuboctahedron]", "Zr1 and Zr2": "4 Sc at 3.19 to 3.31 Å and 8 Zr at 3.20 to 3.26 Å [anticuboctahedron]", "Zr3": "6 Zr (2 at 3.21, 2 at 3.22 and 2 at 3.26 Å) and 6 Sc (4 at 3.22 and 2 at 3.27 Å) [anticuboctahedron]"}, "lowest_mixture_of_other_formulas": [{"formula": "Sc", "share_of_atoms": 0.578}, {"formula": "ScZr8", "space_group": "P6/mmm", "share_of_atoms": 0.422, "formation_energy_eV_per_atom": -0.02, "structure_is_by_analogy": true}], "energy_above_that_mixture_meV_per_atom": 17}, "notes_on_the_results": {"notes": ["Another structure of this formula, one built by analogy with a form of Sc₄HfZr₃, in space group Pmn2_1, lies 2 meV per atom above the crystal, which counts as a tie, and has nearly the same volume.", "The relaxed crystal is itself among the listed phases, one from Alexandria."]}, "run_times": {"relaxation_and_ground_state": ["The learned potential PET-MAD, first guess at the structure, which DFT may not use (8 atoms): 12 s on 4 vCPUs (AMD EPYC).", "r²SCAN single point, 9 runs (8 atoms): from 12 s (160 k-points, light settings) to 41 s (160 k-points, spin-polarised, light settings) on 4 vCPUs (AMD EPYC), summing to 4.2 min.", "r²SCAN single point, 20 runs (spin-polarised): from 20 s (16 atoms, 80 k-points, light settings) to 2.4 min (16 atoms, 108 k-points, light settings) on 16 vCPUs (AMD EPYC), summing to 15 min.", "r²SCAN relaxation, 2 runs (spin-polarised): 25 s (8 atoms, 216 k-points, 5 steps) and 50 s (16 atoms, 108 k-points, 4 steps) on 16 vCPUs (AMD EPYC).", "r²SCAN single point, 2 runs (8 atoms, 160 k-points, spin-polarised, light settings): 2.7 to 3.5 min each on 4 vCPUs (AMD EPYC).", "r²SCAN single point, 4 runs (16 atoms, 80 k-points, spin-polarised, light settings): 2.8 to 6.8 min each on 16 vCPUs (AMD EPYC), summing to 19 min.", "r²SCAN single point with band energies (16 atoms, 256 k-points, bands at 132 k-points, spin-polarised): 1.8 min on 16 vCPUs (AMD EPYC).", "Together these used 11 vCPU-hours."]}}